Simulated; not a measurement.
{"formula": "CuAu", "space_group": "C2/m", "property": "orbital make-up of the electronic states", "method": {"name": "r²SCAN, with Löwdin's projections of the states", "program": "our DFT code", "known_error": "In our tests on 61 crystals, our DFT code and VASP agreed within 0.05 eV on a centre and 1 point on a share nine times in ten, but another choice of orbitals often changes a share by 10 to 60% of itself, and typically moves a centre by 0.1 eV, or by 0.3 for an early metal's d and 0.7 for a metal's p."}, "notes": ["Our DFT code projects the states on free atoms' orbitals, made orthogonal by Löwdin's method, and our own script averages over energy, so counts and shares are approximate.", "A shell's centre is the mean energy of the middle 80% of its filled states, over all its element's atoms, and its marks are the means around their 10% and 90% points. Its count includes its share of the bonds, so a formally empty shell has one too.", "Energies are from the Fermi level, and states are counted down to −12 eV. A shell may have gaps between its marks, so its centre is a mean and needn't be a level. Weight in a distant band can pull a mark far out, and the centre too.", "Densities of states are of both spins, and are converged to about 5%, except beside narrow peaks and in dips. Those at the Fermi level are averaged over about 0.1 eV, so beside a steep edge they take in its tail.", "These states are calculated without spin–orbit coupling, which would split Au 5d."], "caution": "Some of these results are doubtful; see the notes after them.", "structure": {"cell": {"a": 9.441, "b": 2.792, "c": 4.582, "beta": 105.77}, "sites": [["Cu", "4i", 0.1402, 0, 0.3518], ["Au", "4i", 0.3881, 0, 0.1682]], "relaxed_in": "r²SCAN", "starting_structure": "a calculated one from the Alexandria database"}, "values": {"filled_shells": {"Cu 3d": {"electrons_per_atom": 9.8, "centre_eV": -2.57, "lower_mark_eV": -4.5, "upper_mark_eV": -1.7}, "Au 5d": {"electrons_per_atom": 9.7, "centre_eV": -4.79, "lower_mark_eV": -6.5, "upper_mark_eV": -2.3}}, "states_at_the_fermi_level_per_eV_per_atom": 0.25, "mean_states_per_eV_per_atom_in_ranges_from_the_fermi_level": {"−1.5 to 0 eV": 0.32, "−0.3 to 0 eV": 0.25, "0 to 0.3 eV": 0.28, "0 to 1.5 eV": 0.26}, "shares_at_the_fermi_level_percent": {"Cu 3d": 19, "Au 5d": 14, "the rest": 68}, "states_at_the_fermi_level_per_eV_per_atom_of_its_element": {"Cu 3d": 0.093, "Au 5d": 0.068}}, "ground_state": {"method": "r²SCAN", "program": "our DFT code", "energy_above_hull_meV_per_atom": 16, "magnetic_order": "none"}, "notes_on_the_results": {"notes": ["Within 1.5 eV of the Fermi level the density of states, per eV and atom and averaged over about 0.1 eV, is highest (0.57) at the lower end of that range. Within 1.5 eV of the Fermi level it is lowest (0.23) at the upper end of that range.", "The rest of the states lies in shells that aren't named, such as most elements' outer s, or in no orbital, as between the atoms. At the Fermi level it is so large that the named shells are a poor description. Most metals' empty p shells aren't projected on, so their neighbours' counts and shares take in part of that weight.", "The remaining notes are on the crystal's structure and ground state.", "The crystal lies 16 meV per atom above another structure of this formula, a measured one (COD 9004223) in space group P4/mmm."]}, "run_times": {"this_property": ["Our DFT code, r²SCAN single point with density of states (4 atoms, 1,352 k-points, 8,640-point k-mesh for the density of states): 53 s on 16 vCPUs (Intel Xeon)."]}}